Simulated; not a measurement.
{"formula": "W", "space_group": "Im-3m", "property": "relaxed structure and ground state", "method": {"name": "r²SCAN+rVV10", "program": "dft", "spin_orbit_shift_from": {"band gap": "r²SCAN+rVV10+SOC"}, "in_general": "The crystal is relaxed with density functional theory in a plane-wave PAW code, using r²SCAN+rVV10, with spin. That is r²SCAN, a meta-GGA functional, with the nonlocal rVV10 term for dispersion forces. DFT starts from a learned potential's guess (PET-MAD or PET-OMat) where that lies near the starting structure, and from the starting structure too where the guess goes far. A few collinear magnetic orders are tried wherever a moment survives, and the relaxation keeps the starting symmetry unless such an order lowers it. All this is at 0 K, for perfectly ordered crystals, without zero-point energy, spin–orbit coupling or a Hubbard U."}, "values": {"volume_Å3_per_atom": 15.79, "density_g_per_cm3": 19.33, "formation_energy_eV_per_atom": -0.001, "cohesive_energy_eV_per_atom": 8.4, "band_gap_eV": 0.0, "formation_energy_with_spin_orbit_eV_per_atom": 0.001, "band_gap_with_spin_orbit_eV": 0.0, "magnetic_order": "none"}, "structure": {"cell": {"a": 3.161}, "sites": [["W", "2a", 0, 0, 0]], "relaxed_in": "r²SCAN+rVV10", "starting_structure": "a measured one from the Crystallography Open Database", "before_relaxation": {"space_group": "Im-3m", "cell": {"a": 3.165}, "sites": [["W", "2a", 0, 0, 0]]}}, "measured": ["Measured at 298 K: a = 3.165 Å (Dubrovinsky and Saxena, Physics and Chemistry of Minerals, 1997; COD 9006486). The relaxed volume is 0.4% smaller."], "notes_on_the_results": {"notes": ["Relaxed W: space group Im-3m, 1 atom in the primitive cell, 15.79 Å³ per atom, 19.33 g/cm³", "Neighbours: W has 14 W (8 at 2.74 and 6 at 3.16 Å).", "Formation energy: −0.001 eV per atom, from bcc W (space group Im-3m).", "Magnetism: no moments. No lower state came from starting with parallel spins.", "Band gap (r²SCAN+rVV10): none, so it is a metal. The density of states at the Fermi level, averaged over about 0.1 eV, is 0.37 per eV per atom.", "In r²SCAN+rVV10 it is a metal with spin–orbit coupling and without it. The coupling lowers the density of states at the Fermi level by 0.01 per eV per atom, to 0.36.", "In r²SCAN+rVV10 the coupling raises the formation energy by 0.002 eV per atom, to 0.001."]}, "run_times": {"this_calculation": ["r²SCAN+rVV10 single point, 3 runs (1 atom): from 1 s (15×15×15 k-mesh, light settings) to 2 s (15×15×15 k-mesh, spin-polarised, light settings) on 4 vCPUs (AMD EPYC), summing to 5 s.", "r²SCAN+rVV10 relaxation, 2 runs (1 atom): 5 s (24×24×24 k-mesh, 4 steps) and 10 s (18×18×18 k-mesh, 5 steps) on 4 vCPUs.", "r²SCAN+rVV10 single point with band energies (1 atom, 14×14×14 k-mesh, bands at 413 k-points): 2 s on 4 vCPUs (AMD EPYC).", "r²SCAN+rVV10 single point with density of states (1 atom, 21×21×21 k-mesh): 2 s on 4 vCPUs (AMD EPYC).", "r²SCAN+rVV10+SOC single point with density of states (1 atom, 21×21×21 k-mesh): 7 s on 4 vCPUs (AMD EPYC).", "Together these used 2.1 vCPU-minutes."]}}